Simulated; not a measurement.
{"formula": "GdNiSb2", "space_group": "P4/nmm", "property": "surface energy and work function", "of": {"face": "(1 0 1)", "termination": "Sb, with NiSb at 0.54 Å beneath it as cut"}, "method": {"name": "r²SCAN on a slab", "program": "dft", "known_error": "In our r²SCAN tests on four faces of Fe and Ni, work functions were 0.25 to 1.0 eV too low, and Fe's mean surface energy matched measurement; other magnets' are untested."}, "notes": ["The slab was started in the crystal's magnetic order, and no other was tried at the face.", "The surface stress is rough: in our test on one face of a metal, it went from 0.8 to 1.9 N/m with the mesh and the thickness.", "The moments are sizes, for each element's outermost atoms, however deep those lie. Each is within a sphere whose radius is about 0.4 of its atom's shortest bond, so a change in that bond at the face changes the value by that alone.", "The cut breaks 13.1 Gd–Sb (3.23 to 3.30 Å), 4.4 Gd–Ni (3.16 Å), 4.4 Ni–Sb (2.53 Å) and 4.4 Sb–Sb (3.07 Å) bonds per nm², besides 4.4 Ni–Ni (3.07 Å) contacts, for the two new faces together.", "The slab is bare and stoichiometric. A learned potential (PET-OMat, with Tb for Gd) chose its cut and starting positions, from which r²SCAN relaxed it. A reconstruction may have been missed, and no other thickness was tried.", "The values leave out spin–orbit coupling.", "The remaining notes are on the crystal's structure and ground state.", "r²SCAN can choose the wrong magnetic order in a metal."], "structure": {"origin_choice": 2, "cell": {"a": 4.348, "c": 9.557}, "sites": [["Gd", "2c", 0.25, 0.25, 0.2396], ["Ni", "2a", 0.75, 0.25, 0], ["Sb", "2b", 0.75, 0.25, 0.5], ["Sb", "2c", 0.25, 0.25, 0.8646]], "relaxed_in": "r²SCAN", "starting_structure": "a calculated one from the Open Quantum Materials Database", "slab": {"atoms": 24, "thickness_A": 11.9, "surface_cell": {"a": 4.35, "b": 10.5, "gamma": 90.0}}}, "values": {"surface_energy_J_per_m2": 0.8, "work_function_eV": 4.49, "tensile_surface_stress_averaged_over_directions_N_per_m": 1.5, "outer_atoms_move_out_from_slab_middle_A": {"Sb": 0.16}, "moment_within_spheres_of_topmost_atoms_μB": {"Gd": 7.09}, "their_moment_within_spheres_in_the_crystal_μB": {"Gd": 7.1}}, "ground_state": {"method": "r²SCAN", "program": "dft", "energy_above_hull_meV_per_atom": 54, "magnetic_order": "antiferromagnetic"}, "run_times": {"this_property": ["The learned potential PET-OMat, first guess at the structure, which DFT may not use (8 atoms): 8 s on 4 vCPUs (AMD EPYC).", "The learned potential PET-OMat, screening and relaxations of candidate slabs, 3 runs (at most 96 atoms): from 28 s (1 face) to 2.8 min (12 faces) on 16 vCPUs, summing to 3.9 min.", "r²SCAN relaxation in a fixed cell, 4 runs (spin-polarised, cell with vacuum): from 32 s (16 atoms, 81 k-points, 4 steps) to 3.6 min (32 atoms, 45 k-points, 5 steps) on 16 vCPUs (AMD EPYC), summing to 8.9 min.", "r²SCAN single point, 8 runs (spin-polarised): from 19 s (8 atoms, 1,183 k-points) to 2.9 min (32 atoms, 91 k-points, cell with vacuum) on 16 vCPUs (AMD EPYC), summing to 11 min.", "Together these used 6.4 vCPU-hours.", "These runs were for 4 cuts of its faces together."]}}